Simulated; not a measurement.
{"formula": "CsFe(SO4)2", "space_group": "P-3m1", "property": "electric field gradients and quadrupole couplings", "method": {"name": "r²SCAN+U (U = 2.5 eV on Fe)", "program": "dft", "known_error": "In our tests on 74 crystals, none a known magnet or with a U, 83 quadrupole couplings lay typically 10% from the measured ones, but small ones can be far off, and in four salts with nearly degenerate d orbitals Fe's Mössbauer splittings were mostly 1.6 to 3 times too large."}, "notes": ["The gradients are for atoms at rest. Vzz is the tensor's principal value of largest size. A coupling is the size of eQVzz/h, for the isotope's tabulated quadrupole moment Q (Stone, IAEA, INDC(NDS)-0833, 2021). A site's number counts its element's sites in the structure's order.", "The gradients are those of the magnetic state, whose order, uneven filling of the orbitals or slight distortion can give a site a gradient or an asymmetry that the structure's symmetry forbids. Where it makes a site's atoms differ, the largest is given. An NQR line leaves out the hyperfine field of that order, which would split it.", "The remaining notes are on the crystal's structure and ground state.", "In our tests on oxides, the gap in r²SCAN with a U missed measured ones by 0.5 eV on average, and was about as often too wide as too narrow.", "r²SCAN+U can choose the wrong magnetic order, or give one to a crystal that really has none."], "caution": "The crystal's structure or ground state is in some doubt; see the notes after the results.", "structure": {"cell": {"a": 5.165, "c": 8.5}, "sites": [["Cs", "1a", 0, 0, 0], ["Fe", "1b", 0, 0, 0.5], ["S", "2d", "1/3", "2/3", 0.3003], ["O", "2d", "1/3", "2/3", 0.1296], ["O", "6i", 0.1775, 0.8225, 0.3588]], "relaxed_in": "r²SCAN+U (U = 2.5 eV on Fe)", "starting_structure": "a calculated one from the Materials Cloud three-dimensional crystals database, as copied in the data set Massive Atomic Diversity"}, "values": {"sites": {"Cs": {"Vzz_1e21_V_per_m2": 3.46, "asymmetry": 0.0, "isotope": "133Cs", "quadrupole_coupling_size_MHz": 0.287, "highest_NQR_line_MHz": 0.061}, "Fe": {"Vzz_1e21_V_per_m2": 1.2, "asymmetry": 0.03}, "S": {"Vzz_1e21_V_per_m2": -3.32, "asymmetry": 0.01, "isotope": "33S", "quadrupole_coupling_size_MHz": 5.57, "highest_NQR_line_MHz": 2.78}, "O1": {"Vzz_1e21_V_per_m2": 12.9, "asymmetry": 0.0, "Vzz_axis": "along c (towards a neighbouring S)", "isotope": "17O", "quadrupole_coupling_size_MHz": 7.99, "highest_NQR_line_MHz": 2.4}, "O2": {"Vzz_1e21_V_per_m2": 15.0, "asymmetry": 0.04, "Vzz_axis": "towards a neighbouring S", "isotope": "17O", "quadrupole_coupling_size_MHz": 9.28, "highest_NQR_line_MHz": 2.78}}}, "ground_state": {"method": "r²SCAN+U", "program": "dft", "energy_above_hull_meV_per_atom": 28, "magnetic_order": "antiferromagnetic"}, "notes_on_the_results": {"notes": ["By Löwdin's projections, O1's p orbital along the axis of Vzz holds 1.44 electrons, and the two across it 1.75 each on average; O2's p orbital along the axis of Vzz holds 1.47 electrons, and the two across it 1.80 each on average. These counts move charge from anions to cations, so they compare only between sites with like neighbours, and to about 0.03 electron. In our tests such counts followed large changes of a gradient, but not always those of about 10%.", "The remaining notes are on the crystal's structure and ground state.", "The crystal lies 28 meV per atom above another structure of this formula, one from the Materials Project in space group P-3.", "A non-collinear magnetic order, of which none was calculated, is likely to be lower."]}, "run_times": {"this_property": ["r²SCAN+U single point with electric field gradients (24 atoms, 144 k-points, spin-polarised): 46 s on 16 vCPUs (AMD EPYC).", "r²SCAN+U single point (24 atoms, 144 k-points, spin-polarised): 69 s on 16 vCPUs (AMD EPYC).", "Together these used 31 vCPU-minutes."]}}